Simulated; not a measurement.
{"formula": "Ta4Mo5", "space_group": "I4/mmm", "property": "relaxed structure and formation energy", "method": {"name": "r²SCAN", "program": "dft", "known_error": "On alloys and other crystals with few anions or none in our tests, it missed measured formation enthalpies by 0.05 eV per atom and volumes by 1.5% on average. Its competing phases and elements may have used any of our builds. Put on one zero, their energies agreed within 0.13 meV per atom in nine of ten, but about one magnetic run in fifty ended in another state."}, "notes": ["A learned potential took the relaxation's first steps, and DFT finished it. No distortion of lower symmetry was looked for, except any that an order of spins or orbitals brings, so the crystal may be unstable against one.", "The values with spin–orbit coupling rest on a further run, with no atom moved. All the others leave it out.", "The hull is built from a list of measured and predicted phases of these elements, in the same method. Most of those were relaxed by a learned potential and then loosely by DFT, which in a few left the potential's cell as it was.", "In our tests the cohesive energies of 22 transition metals missed by 0.4 eV per atom on average, and a compound carries its elements' errors in proportion.", "The states at the Fermi level are averaged over about 0.1 eV.", "A label such as Mo1 counts that element's sites, in the structure's order.", "The formation energy is relative to bcc Ta and bcc Mo.", "Our list of phases has no other structure of this formula, so none was compared."], "values": {"formation_energy_eV_per_atom": -0.12, "energy_above_hull_meV_per_atom": 79, "cohesive_energy_eV_per_atom": 6.78, "band_gap_eV": 0.0, "states_at_fermi_level_per_eV_per_atom": 0.51, "unenhanced_sommerfeld_coefficient_mJ_per_K2_per_mol_of_atoms": 1.2, "density_g_per_cm3": 13.4, "volume_Å3_per_atom": 16.58, "magnetic_order": "none", "formation_energy_with_spin_orbit_eV_per_atom": -0.124, "band_gap_with_spin_orbit_eV": 0.0, "states_at_fermi_level_with_spin_orbit_per_eV_per_atom": 0.52, "dimensions_of_bonding": 3, "is_polar": false, "nearest_neighbours_Å": {"Ta–Mo": 2.74, "Mo–Mo": 2.78}, "neighbours": {"Ta": "7 Mo (4 at 2.74, 1 at 3.15 and 2 at 3.22 Å) and 7 Ta (4 at 2.87, 2 at 3.20 and 1 at 3.36 Å)", "Mo1": "10 Mo (8 at 2.78 and 2 at 3.20 Å) and 4 Ta at 3.15 Å", "Mo2": "6 Ta (4 at 2.74 and 2 at 3.22 Å) and 8 Mo (4 at 2.78 to 2.79 and 4 at 3.20 to 3.21 Å)"}, "lowest_mixture_of_other_formulas": [{"formula": "Ta2Mo3", "space_group": "I4/mmm", "share_of_atoms": 0.556, "formation_energy_eV_per_atom": -0.199, "structure_is_from": "Alexandria"}, {"formula": "TaMo", "space_group": "Pm-3m", "share_of_atoms": 0.444, "formation_energy_eV_per_atom": -0.199, "structure_is_from": "OQMD"}], "energy_above_that_mixture_meV_per_atom": 79}, "structure": {"cell": {"a": 9.652, "c": 3.203}, "sites": [["Ta", "8i", 0.326, 0, 0], ["Mo", "2a", 0, 0, 0], ["Mo", "8h", 0.3337, 0.3337, 0]], "relaxed_in": "r²SCAN", "before_relaxation": {"source": "a calculated one from the Alexandria database", "space_group": "I4/mmm", "cell": {"a": 9.696, "c": 3.216}, "sites": [["Ta", "8i", 0.3263, 0, 0], ["Mo", "2a", 0, 0, 0], ["Mo", "8h", 0.3339, 0.3339, 0]]}}, "notes_on_the_results": {"notes": ["The relaxed crystal is itself among the listed phases, one from Alexandria.", "No lower state came from starting with parallel or opposed spins."]}, "run_times": {"relaxation_and_ground_state": ["The learned potential PET-MAD, first guess at the structure, which DFT may not use (9 atoms): 20 s on 4 vCPUs (AMD EPYC).", "r²SCAN single point, 12 runs: from 7 s (9 atoms, 375 k-points, light settings) to 2.4 min (18 atoms, 160 k-points, spin-polarised, light settings) on 4 vCPUs, summing to 6.3 min.", "r²SCAN relaxation, 2 runs (9 atoms): 29 s (648 k-points, 4 steps) and 34 s (375 k-points, 6 steps) on 4 vCPUs (Intel Xeon).", "r²SCAN single point with band energies (9 atoms, 375 k-points, bands at 150 k-points): 32 s on 4 vCPUs (Intel Xeon Platinum 8375C).", "r²SCAN single point with density of states (9 atoms, 135 k-points, 1,080-point k-mesh for the density of states): 32 s on 4 vCPUs (Intel Xeon Platinum 8124M).", "r²SCAN+SOC single point with density of states (9 atoms, 135 k-points, 1,080-point k-mesh for the density of states): 65 s on 4 vCPUs (Intel Xeon 6975P-C).", "Together these used 39 vCPU-minutes."]}}